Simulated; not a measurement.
{"formula": "La(CN2)Cl", "space_group": "P2_1/m", "property": "point defect", "of": {"defect": "interstitial H"}, "method": {"name": "DD-RSH-CAM supercell at one k-point, with the atoms held where r²SCAN left them after a search in PBEsol, and corrected for its size", "program": "VASP 6.6.1, with our DFT code for the band gap and the permittivities, and pydefect 0.10.1 for the correction", "known_error": "Hydrogen's levels were 0.13 eV from measured ones on average in eight semiconductors, though in wide gaps it came out deep where a shallow state is also seen."}, "notes": ["Charges from +1 to −1 were calculated, in a supercell of 60 atoms whose images lie 9.7 Å apart. There, at one mean-value k-point, away from Γ, VASP relaxed eleven defect structures with PBEsol, and then, with r²SCAN, the best at each charge that the defect held. A relaxation stops, often at its first step in the second functional, once it is predicted to gain under 4 meV more in the first or 8 meV in the second, and that gain is counted. One that runs out of steps may have up to 50 meV left. The size correction (after Kumagai and Oba) uses a static permittivity of 11.7 to 17.7 by axis.", "Only its likeliest places were calculated, so a lower one may have been missed. Only the nearest neighbours are listed, so longer bonds may be left out.", "The remaining notes are on the crystal's structure and ground state.", "The gap in r²SCAN is typically 20 to 30% too narrow, by our tests."], "caution": "Some of these results are doubtful; see the notes after them.", "values": {"host_band_gap_eV": 5.56, "stable_charges": [1, -1], "transition_levels": [{"charges": "+1/-1", "above_valence_band_eV": 3.64, "below_conduction_band_eV": 1.92}]}, "structure": {"cell": {"a": 5.338, "b": 4.035, "c": 7.589, "beta": 100.43}, "sites": [["La", "2e", 0.1781, 0.25, 0.236], ["C", "2e", 0.3466, 0.25, 0.8588], ["N", "2e", 0.1225, 0.25, 0.881], ["N", "2e", 0.5676, 0.25, 0.841], ["Cl", "2e", 0.7445, 0.25, 0.4567]], "relaxed_in": "r²SCAN", "starting_structure": "a measured one from the Crystallography Open Database"}, "ground_state": {"method": "r²SCAN", "program": "our DFT code", "energy_above_hull_meV_per_atom": 0, "magnetic_order": "none"}, "notes_on_the_results": {"notes": ["VASP then ran DD-RSH-CAM on three of the defect's structures and on the perfect cell, with the atoms held. Those are the states that were stable in r²SCAN or might become so, and the hybrid hasn't tested any other charge. The valence-band top is the perfect cell's highest level, moved by r²SCAN's step from its k-point to the true top, and the gap of 5.6 eV is DD-RSH-CAM's by our DFT code. DD-RSH-CAM's share of exact exchange falls from 100% at short range to 23% at long range, which is the inverse of the crystal's electronic permittivity, and is half way between at 0.4 Å.", "As the Fermi level rises through the gap, the defect's charge goes from +1 to −1. (+1/−1) lies 3.64 eV above the valence-band top and 1.92 eV below the conduction-band bottom. It takes more than one electron at once (negative U), and there the charge 0 lies 0.24 eV higher.", "Counting from the valence-band top, the study from r²SCAN's energies, in HSE06's gap of 4.7 eV, has (+1/−1) at 2.98 eV. That puts (+1/−1) 1.68 eV below HSE06's conduction-band bottom.", "At a charge of +1, it has 1 N at 1.04 Å. At a charge of −1, it has 2 C at 2.15 Å, 2 La at 2.33 Å, 1 Cl at 2.46 Å and 5 N at 2.51 to 2.59 Å.", "At a charge of 0, DD-RSH-CAM leaves a force of 0.8 eV/Å, net of any in the perfect cell, on an atom of a localised state that misses being stable by 0.24 eV, so that state might gain up to some tenths of an eV by relaxing.", "Much of the conduction-band bottom lies on La, whose 4f levels r²SCAN misplaces, so the defect's levels are less sure than usual."]}, "run_times": {"this_property": ["Our DFT code, r²SCAN DFPT permittivity and Born charges with their ground state (10 atoms, 60 k-points, further k-points of its own for the field's response): 17 s on 16 vCPUs (AMD EPYC).", "Our DFT code, RPA@r²SCAN dielectric matrix at one q-point with its ground state (10 atoms, 4 k-points, 671 empty bands, 150 eV screening cutoff): 20 s on 16 vCPUs (Intel Xeon).", "Our DFT code, DD-RSH-CAM single point (10 atoms, 36 k-points): 46 s on 16 vCPUs (Intel Xeon).", "Our DFT code, DD-RSH-CAM's screened stand-in single point with band energies (10 atoms, 36 k-points, bands at 3 k-points): 41 s on 16 vCPUs (Intel Xeon).", "Our DFT code, r²SCAN single point (10 atoms, 60 k-points): 7 s on 4 vCPUs (Intel Xeon 6975P-C).", "Our DFT code, HSE06 single point with band energies (10 atoms, 36 k-points, bands at 3 k-points): 48 s on 16 vCPUs (Intel Xeon).", "Our DFT code, r²SCAN single point with band energies (10 atoms, 120 k-points, bands at 4 k-points): 4 s on 4 vCPUs (AMD EPYC).", "Our DFT code, r²SCAN DFPT Γ-point phonons, permittivity and Born charges with their ground state (10 atoms, 60 k-points, further k-points of its own for the field's response): 21 s on 16 vCPUs (AMD EPYC).", "pydefect, finite-size charge corrections, 13 runs: 2 to 3 s each on 4 vCPUs, summing to 28 s.", "Its runs, timed or not, include those on the perfect crystal, and the semilocal search for the defect's structures."]}}